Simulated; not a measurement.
{"formula": "TlBiS2", "space_group": "R-3m", "property": "the gap, split-off energies, and Rashba and valley splittings of an insulator", "method": {"name": "a study of the band edges with spin–orbit coupling, starting from the crystal as relaxed in r²SCAN+rVV10", "program": "dft", "settings": {"functional": "r2SCAN"}, "run_in": "r²SCAN with spin–orbit coupling", "as_run": ["The DFT code calculated the crystal again in r²SCAN with spin–orbit coupling, self-consistently and with no atom moved."], "in_general": "The DFT code finds the band edges self-consistently with spin–orbit coupling, on the ground state's structure. A Rashba or other linear coefficient is half the slope at which the spins' branches part, from where time reversal joins them. In r²SCAN, split-off energies lie typically 5% under the measurements in Carrier and Wei (arXiv:cond-mat/0403409). One giant Rashba splitting matches Sakano's photoemission (arXiv:1205.3005). The gaps are too narrow. The DFT code gives the levels and spins. Our own scripts take their differences and slopes, and take the crystal field out of a split-off energy by Hopfield's model."}, "notes": ["The DFT code calculated the crystal again in r²SCAN with spin–orbit coupling, self-consistently and with no atom moved.", "The crystal has an inversion, which with time reversal keeps every level twofold, so no band's spins are split."], "values": {"band_gap_with_spin–orbit_coupling_in_r²SCAN_in_eV": 0.11, "split-off_energy_of_the_valence_edge_in_r²SCAN_in_eV": null, "spin_splitting_at_the_valence_edge_in_r²SCAN_in_meV": 0, "linear_coefficient_of_the_valence_edge's_spin_splitting_in_r²SCAN_in_eV_Å": 0, "share_of_Rashba's_pattern_in_the_valence_edge's_spins_in_r²SCAN_in_%": 0, "share_of_the_valence_edge's_spins_on_one_axis_in_r²SCAN_in_%": null, "overall_share_of_the_valence_edge's_spins_on_one_axis_in_r²SCAN_in_%": null, "split-off_energy_of_the_conduction_edge_in_r²SCAN_in_eV": null, "spin_splitting_at_the_conduction_edge_in_r²SCAN_in_meV": 0, "linear_coefficient_of_the_conduction_edge's_spin_splitting_in_r²SCAN_in_eV_Å": 0, "share_of_Rashba's_pattern_in_the_conduction_edge's_spins_in_r²SCAN_in_%": 0, "share_of_the_conduction_edge's_spins_on_one_axis_in_r²SCAN_in_%": null, "overall_share_of_the_conduction_edge's_spins_on_one_axis_in_r²SCAN_in_%": null, "valley_splitting_of_the_valence_edge_in_r²SCAN_in_meV": 0}, "structure": {"cell": {"a": 4.095, "c": 22.098}, "sites": [["Tl", "3a", 0, 0, 0], ["Bi", "3b", 0, 0, 0.5], ["S", "6c", 0, 0, 0.2376]], "relaxed_in": "r²SCAN+rVV10", "starting_structure": "a measured one from the Crystallography Open Database"}, "notes_on_the_results": {"notes": ["Band gap with the coupling: 0.11 eV, direct, at Γ, against 0.64 eV without it.", "Without the coupling, neither edge is a threefold level that lies clear of the other bands, so no split-off energy is given."]}, "run_times": {"this_calculation": ["r²SCAN single point, 2 runs (4 atoms): 3 s (100 k-points) and 3 s (392 k-points) on 4 vCPUs (AMD EPYC).", "r²SCAN single point with band energies, 2 runs (4 atoms, 256 k-points): 3 s (bands at 14 k-points) and 5 s (bands at 150 k-points) on 4 vCPUs (AMD EPYC).", "r²SCAN+SOC single point with band energies (4 atoms, 196 k-points, with a search for the band edges over many further k-points): 6 s on 16 vCPUs (Intel Xeon).", "Together these used 2.5 vCPU-minutes."]}}